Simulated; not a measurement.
{"formula": "TiNbSnC", "space_group": "P6_3mc", "property": "optical response and colour of a metal", "method": {"name": "r²SCAN", "program": "dft", "known_error": "In our tests on 21 metals, its reflectance near 633 nm missed the measured one by 4 percentage points in the median, but by 19 to 28 in copper, TiN and AuAl₂, and in an earlier test by 38 in VN."}, "notes": ["The spectrum is that of independent particles, without local fields or spin–orbit coupling. The free electrons' damping isn't calculated, but taken as 0.1 eV. The transitions between bands are smeared by 0.1 eV, and their lifetimes, which would smooth peaks and dips, are left out.", "A reflectance is a flat surface's at normal incidence, and the colour is that of its mirror reflection in daylight. They and ε are means over polarisations. The film is free-standing and has that mean ε, and the sunlight is AM1.5G. The sphere is far smaller than the wavelength, and a value for a range is a mean over photon energy. The dip is the lowest clear local minimum from 390 to 750 nm, and its place is only rough.", "The lowest plasmon is taken as the first energy at which ε₁ rises through zero with an ε₂ under 2, or under 5 if that zero is sharp. The strongest peak of energy loss can lie far higher. Over 8 eV ε₁ often grazes zero, so the plasmon can be many eV wide, and another zero could have counted. Its energy hasn't been tested against measurement."], "structure": {"cell": {"a": 3.179, "c": 13.956}, "sites": [["Ti", "2b", "1/3", "2/3", 0], ["Nb", "2b", "1/3", "2/3", 0.3332], ["Sn", "2b", "1/3", "2/3", 0.6651], ["C", "2a", 0, 0, 0.4221]], "relaxed_in": "r²SCAN", "starting_structure": "a calculated one from the Open Quantum Materials Database"}, "values": {"unscreened_plasma_energy_of_free_electrons_eV": 4.74, "least_unscreened_plasma_energy_over_polarisations_eV": 3.08, "polarisation_of_plasmon_and_onset": "across c", "lowest_plasmon_eV": 17.09, "interband_onset_eV": null, "reflectance_percent": {"450 nm": 51, "550 nm": 45, "633 nm": 44, "650 nm": 45}, "permittivity_at_633_nm": {"ε1": 3.8, "ε2": 15}, "dip_in_reflectance": {"wavelength_nm": 600, "reflectance_percent": 43}, "interband_ε2": {"0.5 eV": 35, "0.75 eV": 52, "1 eV": 35, "1.25 eV": 20, "1.5 eV": 17, "2 eV": 14, "3 eV": 15, "5 eV": 13}, "colour_CIELAB": {"L*": 73, "a*": 1, "b*": -5, "C*": 5}, "sunlight_absorbed_by_an_opaque_piece_percent": 45, "daylight_through_a_10_nm_film_percent": 28, "width_of_hyperbolic_range_eV": 0.0, "absorption_of_a_small_sphere_in_water_um2_per_um3": {"400 to 700 nm": 13, "700 to 1350 nm": 6.7}, "mean_interband_ε2_from_800_to_2500_nm": 33}, "ground_state": {"method": "r²SCAN", "program": "dft", "energy_above_hull_meV_per_atom": 0, "magnetic_order": "none"}, "notes_on_the_results": {"notes": ["The free electrons' plasma energy is 4.74 eV (5.4 across c and 3.1 along c). The plasmon is given for light polarised across c, where the crystal conducts best. That polarisation's ε₁ first rises through zero at 1.69 eV, but with an ε₂ of 13 that is too damped to count as a plasmon. The lowest zero that is sharp, or has little loss, is the plasmon at 17.09 eV.", "Up to 8 eV, the mean ε₂ of the transitions between bands has local peaks of 55 at 0.8 eV, 20 at 2.7 eV, 17 at 4.2 eV and 6.9 at 7.6 eV. For light polarised across c, the ε₂ of the transitions between bands is already over 1 at 0.3 eV, the lowest energy that is looked at, so no onset is given. A clear window, in which it stays under 1 just above the plasmon, is looked for only where the plasmon lies under 5 eV.", "At 633 nm, depending on the polarisation, it reflects 42% across c and 50% along c, a contrast of 9 points by the unrounded values.", "The absorption of a small sphere of it in water has no strong, clear peak between 0.5 and 5 eV, but rises to 39 μm² per μm³ by 5 eV. The sphere's plasmon needs ε₁ near −3.5 and a small ε₂.", "From 4.19 eV to 5.46 eV, ε₁ is negative for one polarisation and positive for another, and that is the widest of several such stretches. But to count as hyperbolic it has to be larger in size than ε₂ in both, and no such range is 0.05 eV wide. Within that stretch it comes nearest at 4.78 eV, where ε is −2.9 + 14i across c and 3.4 + 16i along c."]}, "run_times": {"this_property": ["r²SCAN single point with independent-particle optics (8 atoms, 784 k-points, 103 bands, k·p interpolation between the k-points): 87 s on 4 vCPUs (AMD EPYC)."]}}